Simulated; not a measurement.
{"property": "formation energy and charge levels of a defect in a 2D semiconductor or insulator", "host": "monolayer WS₂ (2H) under 2% biaxial tension", "formula": "WS2", "defect": "an adatom of O", "symbol": "O_ad", "series": ["Adatoms on monolayer WS₂ under 2% biaxial tension, with what is put in changing", "O_ad in monolayer WS₂, with the biaxial strain changing"], "method": "Plane-wave PAW DFT in our DFT code, on a free-standing monolayer that repeats only in its plane, with no symmetry and no vibrations. r²SCAN+rVV10 made 83 rough relaxations in a cell of 48 sites at one k-point, from different sites, remade bonds, random moves and net spins, and from the lowest neutral shapes among 120 relaxations in the learned potential PET-MAD and in another. r²SCAN+rVV10 relaxed the lowest few at each charge in the main cell of 108 sites at Γ, and HSE06, which has no dispersion here, relaxed the lowest few of those, and each charge's shape at the next. r²SCAN+rVV10 also tried HSE06's lowest. rev-vdW-DF2 relaxed only r²SCAN+rVV10's lowest, or failing that HSE06's. Each of these three functionals has its own lattice, which is strained and held. Forces were brought under 0.025 eV/Å. The charges from −2 to +2 were tried. The screened hybrid is a single point on HSE06's structure. It is r²SCAN with a share of exact exchange that follows the sheet's calculated screening, from 6% at short range to 100% at long range. Spin–orbit coupling is only in the values that name it, which are single points with any moment along the normal. Each listed charge's lowest state in the main cell was tested by our DFT code's search for lower electronic states. A charged cell is corrected to a lone defect by our own form of the dielectric-slab correction (after Komsa and others, Phys. Rev. X 4, 031044), with r²SCAN+rVV10's static polarisabilities and the far atoms' potentials.", "lab_check_and_known_error": "This kind missed its lab check for levels, sites and ionisation energies, and passed it for the type of doping. The levels were measured by tunnelling in Mo and W dichalcogenides on substrates, while these sheets are free, and are themselves uncertain by 0.1 to 0.35 eV. With spin–orbit shifts added, HSE06's one-electron levels missed 21 measured depths by 0.30 eV on average (14% of the gap, against a mark of 10%), mostly by being shallower, and ordered 87% of clearly different pairs rightly. Its charge transition levels missed 12 by 0.29 eV (15%), the screened hybrid's by 0.27 (14%), and both ordered only 55% rightly. HSE06 had the measured type of doping in 24 of 26 cases, and the site, shape or spin in 10 of 14, some of them measured on thicker crystals, and two hosts' ionisation energies missed by 3% on average. Before doubtful measurements were set aside those were 25 of 29, 10 of 15 and, for three hosts, 6%. No formation energy was checked against a measurement. In r²SCAN+rVV10, and mostly in Mo and W dichalcogenides, a cell about twice as large moved formation energies and levels by 0.02 eV on average (under 1% of the mean energy or gap), though a shallow carrier's can move by 0.2. In that functional VASP repeated 49 formation energies to 0.02 eV on average (0.7% of their mean size), and 99 levels to under 0.01 eV (0.3% of the gap). In 59 cases from across this kind, a search with three times the starts found an HSE06 state that was over 0.1 eV lower (4% of a typical gap) at 10 of 195 charges, by up to 0.85 eV, though at none in a Mo or W dichalcogenide.", "definitions": "A defect counts as named while its guests stay near their sites and no other atom leaves its own by most of a bond. Other defects of the same atoms, such as swaps, weren't searched in full. Charge transition levels are thermodynamic, between the lowest shapes and spins found at each charge, and include the weakly screened energy of charging a sheet in vacuum. Of the band gaps, only the screened hybrid's and G₀W₀'s have that energy too, so a level just beyond another method's edge (a negative depth) can be inside a free sheet's gap. The screened hybrid's depths can be a few tenths of an eV too large, as its gap is mostly wider than G₀W₀'s and lacks spin–orbit coupling. A substrate or a dielectric would narrow the gap, and make donors and acceptors shallower. A carrier spreads over the cell if its mean weight on the outer half of the atoms is over 60% of that on all. A charge that is only such a carrier isn't counted, and a method that doesn't hold a charge has no value for its levels. A defect that is positive at mid-gap acts as a donor, and one that is negative as an acceptor, while a neutral one may still be a deep trap. There two charges are given where a level lies within 0.1 eV, and a neutral defect's spread carrier counts as given up. The screening length is 2π times the in-plane polarisability. One-electron levels are Kohn–Sham eigenvalues above that method's valence band, aligned by the far atoms with no charge correction. They're among the ten bands on either side of the last filled one, less those that spread over the cell. Without spin or spin–orbit coupling each holds two electrons. HSE06's solid reservoirs have r²SCAN+rVV10's cells, which are scaled to its own minimum unless they hold layers, chains or molecules. In a limit that is rich in one of the host's elements, the monolayer sets the other's, and no further compound is considered. A method in which the monolayer is unstable against its elements has no such limits. Heights count from the bent sheet, and nearest atoms are in Å from the defect's middle, with z along the normal. Moments are Hirshfeld's. A small v is a vacancy.", "notes": ["In r²SCAN+rVV10 the level to the charge +2 lies well inside the valence band, and isn't listed.", "At the charge +1, r²SCAN+rVV10 didn't hold a further hole at the defect.", "At the charge -1, r²SCAN+rVV10 didn't hold a further electron at the defect.", "At the charge -2, r²SCAN+rVV10 didn't hold a further electron at the defect."], "host_values": {"lattice_constants_Å": {"HSE06": [3.222], "r²SCAN+rVV10": [3.233], "rev-vdW-DF2": [3.237]}, "bonds_in_HSE06_Å": {"W–S": [2.41]}, "band_gap_eV": {"HSE06": 1.87, "screened hybrid": 2.42, "r²SCAN+rVV10": 1.47, "rev-vdW-DF2": 1.45, "r²SCAN+rVV10 with spin–orbit coupling": 1.43}, "valence_band_from_the_vacuum_eV": {"HSE06": -6.02, "screened hybrid": -6.32, "r²SCAN+rVV10": -5.82, "rev-vdW-DF2": -5.87, "r²SCAN+rVV10 with spin–orbit coupling": -5.79}, "static_screening_length_in_r²SCAN+rVV10_Å": 39.2, "formation_energy_eV_per_formula_unit": {"HSE06": -2.7, "r²SCAN+rVV10": -2.51, "rev-vdW-DF2": -2.45}}, "formation_energy_when_neutral_eV": {"from O₂ gas": {"HSE06": -0.24, "r²SCAN+rVV10": -0.47, "rev-vdW-DF2": -0.47}}, "energy_released_as_the_free_neutral_atom_joins_the_sheet_eV": {"HSE06": 2.95, "r²SCAN+rVV10": 3.3, "rev-vdW-DF2": 3.55}, "charge_with_the_Fermi_level_at_mid_gap": {"HSE06": "0", "screened hybrid": "0", "r²SCAN+rVV10": "0", "rev-vdW-DF2": "0"}, "charges_stable_within_the_gap": {"HSE06": [0], "screened hybrid": [0]}, "charge_transition_levels": [], "agreement_of_the_methods": "HSE06, r²SCAN+rVV10 and rev-vdW-DF2 agree on the sign of the formation energy from the elements, and span 0.23 eV, or 49% of the largest. HSE06, screened hybrid, r²SCAN+rVV10 and rev-vdW-DF2 agree on its charge at mid-gap.", "states": [{"charge": 0, "method": "HSE06", "net_spin_μB": 0, "structure": "One O lies 1.36 Å beyond the sheet's outer plane of atoms, in line with a site of S along the normal, with 1 S at 1.47 Å.", "Bader_charges_e": ["O -1.27"], "one_electron_levels_in_the_gap_eV": {"HSE06": [], "r²SCAN+rVV10 with spin–orbit coupling": []}, "nearest_atoms": ["O 0.00 0.00 2.88", "S 0.00 0.00 1.42", "W 1.65 0.95 -0.03", "W 0.00 -1.90 -0.03", "W -1.65 0.95 -0.03", "S 1.61 2.79 1.53", "S 3.22 0.00 1.53", "S 1.61 -2.79 1.53", "S -1.61 -2.79 1.53", "S -3.22 0.00 1.53", "S -1.61 2.79 1.53"]}], "lowest_neutral_shapes_of_the_search": [{"method": "r²SCAN+rVV10, roughly, in the small cell", "above_the_lowest_eV": 0.0, "net_spin_μB": 0, "structure": "One O lies 1.37 Å beyond the sheet's outer plane of atoms, in line with a site of S along the normal, with 1 S at 1.47 Å."}, {"method": "r²SCAN+rVV10, roughly, in the small cell", "above_the_lowest_eV": 1.11, "net_spin_μB": 0, "structure": "One O lies 0.37 Å beyond the sheet's outer plane of atoms, with 1 S at 1.58 Å and 1 W at 2.09 Å. Of the host's atoms, these have drawn apart: S–W from 2.42 to 3.08 Å."}], "run_times": ["r²SCAN+rVV10 single point in our DFT code (48 atoms): 14 s on 4 vCPUs (AMD EPYC).", "r²SCAN+rVV10 rough relaxations of the search, up to eight in turn, in our DFT code, 16 runs (49 atoms): 42 to 1,615 s each on 4 vCPUs (AMD EPYC, Intel Xeon).", "relaxations with a learned potential, and not DFT (49 atoms): 4 s on one shared H100.", "relaxations with the learned potential PET-MAD, and not DFT (49 atoms): 64 s on 16 vCPUs (Intel Xeon).", "r²SCAN+rVV10 single point in our DFT code, 3 runs (108 to 109 atoms): 42 to 159 s each on 16 vCPUs (AMD EPYC, Intel Xeon).", "r²SCAN+rVV10 relaxation in our DFT code, 12 runs (109 atoms): 75 to 345 s each on 16 vCPUs (AMD EPYC, Intel Xeon).", "HSE06 single point in our DFT code (108 atoms): 10 s on one H200.", "HSE06 relaxation in our DFT code (109 atoms): 287 s on 16 vCPUs (AMD EPYC 9755).", "HSE06 search for a lower electronic state in our DFT code (109 atoms): 47 s on one H100.", "r²SCAN+rVV10 search for a lower electronic state in our DFT code (109 atoms): 844 s on 16 vCPUs (AMD EPYC 9755).", "screened hybrid single point in our DFT code (108 atoms): 886 s on 16 vCPUs (AMD EPYC 9755).", "screened hybrid single point with a search for a lower electronic state in our DFT code (109 atoms): 43 s on one H100.", "rev-vdW-DF2 single point in our DFT code (108 atoms): 44 s on 16 vCPUs (Intel Xeon).", "rev-vdW-DF2 relaxation with a search for a lower electronic state in our DFT code (109 atoms): 174 s on 16 vCPUs (Intel Xeon).", "r²SCAN+rVV10 spin–orbit single point in our DFT code (108 atoms): 17 s on one H100.", "r²SCAN+rVV10 spin–orbit single point with a search for a lower electronic state in our DFT code (109 atoms): 24 s on one H100."]}